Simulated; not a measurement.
{"formula": "VO(PO4)", "space_group": "Cc", "property": "orbital make-up of the electronic states", "method": {"name": "r²SCAN, with Löwdin's projections of the states", "program": "our DFT code", "known_error": "In our tests on 61 crystals, our DFT code and VASP agreed within 0.05 eV on a centre and 1 point on a share nine times in ten, but another choice of orbitals often changes a share by 10 to 60% of itself, and typically moves a centre by 0.1 eV, or by 0.3 for an early metal's d and 0.7 for a metal's p."}, "notes": ["Our DFT code projects the states on free atoms' orbitals, made orthogonal by Löwdin's method, and our own script averages over energy, so counts and shares are approximate.", "A shell's centre is the mean energy of the middle 80% of its filled states, over all its element's atoms, and its marks are the means around their 10% and 90% points. Its count includes its share of the bonds, so a formally empty shell has one too.", "What a shell has below the lowest energy that is counted, as in the 2s bands of N, O and F, is left out, so its count can be short.", "Energies are from the valence-band top, and states are counted down to −12 eV. A shell may have gaps between its marks, so its centre is a mean and needn't be a level. Weight in a distant band can pull a mark far out, and the centre too.", "The shares of the highest filled and the lowest empty state are means over any states that are degenerate with them. Those within 0.3 eV can differ, since a flatter band nearby can outweigh that state.", "The rest of the states lies in shells that aren't named, such as most elements' outer s, or in no orbital, as between the atoms. Most metals' empty p shells aren't projected on, so their neighbours' counts and shares take in part of that weight.", "The remaining notes are on the crystal's structure and ground state.", "In our tests on thirteen oxides of pentavalent V, the gap in r²SCAN was from 13% narrower than the measured one to 30% wider, and more often wider."], "structure": {"cell": {"a": 7.241, "b": 6.946, "c": 7.253, "beta": 116.2}, "sites": [["V", "4a", 0, 0.2308, 0], ["P", "4a", 0.2084, 0.3753, 0.7094], ["O", "4a", 0.0482, 0.4936, 0.0433], ["O", "4a", 0.0989, 0.2445, 0.7983], ["O", "4a", 0.1932, 0.1548, 0.1932], ["O", "4a", 0.3059, 0.2461, 0.6056], ["O", "4a", 0.3739, 0.4956, 0.8789]], "relaxed_in": "r²SCAN", "starting_structure": "a calculated one from the Materials Project"}, "values": {"filled_shells": {"V 3d": {"electrons_per_atom": 2.9, "centre_eV": -3.72, "lower_mark_eV": -6.5, "upper_mark_eV": -1.7}, "P 3p": {"electrons_per_atom": 1.0, "centre_eV": -5.22, "lower_mark_eV": -6.4, "upper_mark_eV": -2.1}, "O 2p": {"electrons_per_atom": 4.8, "centre_eV": -2.86, "lower_mark_eV": -6.3, "upper_mark_eV": -0.6}}, "shares_within_0.3_eV_of_the_valence_band_top_percent": {"O 2p": 97, "V 3d": 1, "the rest": 1}, "shares_within_0.3_eV_of_the_conduction_band_bottom_percent": {"V 3d": 80, "O 2p": 15, "P 3p": 3, "the rest": 3}, "shares_of_the_highest_filled_state_percent": {"O 2p": 98, "V 3d": 1, "the rest": 1}, "shares_of_the_lowest_empty_state_percent": {"V 3d": 84, "O 2p": 8, "P 3p": 5, "the rest": 3}}, "ground_state": {"method": "r²SCAN", "program": "our DFT code", "energy_above_hull_meV_per_atom": 0, "magnetic_order": "none"}, "run_times": {"this_property": ["Our DFT code, r²SCAN single point with density of states (14 atoms, 144 k-points, 1,296-point k-mesh for the density of states): 34 s on 16 vCPUs (AMD EPYC)."]}}